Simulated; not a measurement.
{"formula": "Cu2AuSnSe4", "space_group": "I-42m", "property": "electric field gradients and quadrupole couplings", "method": {"name": "r²SCAN", "program": "dft", "known_error": "These runs use's own PAW data, which differ from the ground state's."}, "notes": ["The gradients are for atoms at rest. Vzz is the tensor's principal value of largest size. A coupling is the size of eQVzz/h, for the isotope's tabulated quadrupole moment Q (Stone, IAEA, INDC(NDS)-0833, 2021).", "Spin–orbit coupling is left out, which can move the gradients at and beside Au and Sn. In our tests it moved some heavy elements' by next to nothing, and Bi's in Bi₂Se₃ by over half."], "caution": "Some of these results are doubtful; see the notes after them.", "values": {"sites": {"Cu": {"Vzz_1e21_V_per_m2": -0.76, "asymmetry": 0.0, "isotope": "63Cu", "quadrupole_coupling_size_MHz": 4.06, "highest_NQR_line_MHz": 2.03}, "Au": {"Vzz_1e21_V_per_m2": 1.82, "asymmetry": 0.0, "Vzz_axis": "along c", "isotope": "197Au", "quadrupole_coupling_size_MHz": 24.1, "highest_NQR_line_MHz": 12.0}, "Sn": {"Vzz_1e21_V_per_m2": -2.85, "asymmetry": 0.0}, "Se": {"Vzz_1e21_V_per_m2": 21.6, "asymmetry": 0.41}}}, "structure": {"cell": {"a": 5.764, "c": 11.415}, "sites": [["Cu", "4d", 0, 0.5, 0.25], ["Au", "2a", 0, 0, 0], ["Sn", "2b", 0, 0, 0.5], ["Se", "8i", 0.2489, 0.2489, 0.1388]], "relaxed_in": "r²SCAN", "starting_structure": "a calculated one from the Alexandria database"}, "ground_state": {"method": "r²SCAN", "program": "dft", "energy_above_hull_meV_per_atom": 55, "magnetic_order": "none"}, "notes_on_the_results": {"notes": ["By Löwdin's projections in the DFT code, Au's d orbitals hold 9.73 electrons, and dxy + dx²−y² − (dxz + dyz)/2 − dz² is +0.04, with z along the axis of Vzz. These counts move charge from anions to cations, so they compare only between sites with like neighbours, and to about 0.03 electron. A positive imbalance makes Vzz more positive, but uneven p orbitals, which aren't counted, often outweigh it.", "The gradient at Au is less sure than the known error says. Those of linear gold(I) were 11 to 38% too small, and those of square-planar gold(III) up to 1.9 mm/s off, most of all where the measured one is near zero.", "At Cu, Sn and Se, a coarser mesh of k-points may change the gradient by up to a quarter, or by 0.04 × 10²¹ V/m² where it is small."]}, "run_times": {"this_property": ["r²SCAN single point with electric field gradients (8 atoms, 2,000 k-points): 80 s on 4 vCPUs (Intel Xeon).", "r²SCAN single point with electric field gradients on a coarser k-mesh as a check (8 atoms, 972 k-points): 46 s on 4 vCPUs (Intel Xeon).", "r²SCAN single point (8 atoms, 432 k-points): 31 s on 4 vCPUs (AMD EPYC).", "Together these used 10 vCPU-minutes."]}}